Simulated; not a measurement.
{"film": "amorphous In–Ga–Zn oxide (In:Ga:Zn = 2:3:1)", "defect": "one or two trapped holes", "series": "Trapped holes in amorphous In–Ga–Zn oxide (In:Ga:Zn = 2:3:1), from site to site", "method": "Plane-wave PAW DFT in our DFT code, at the one k-point (¼, ¼, ¼) and at the film's own fixed lattice. r²SCAN found the structures, with the middle of a smooth cutoff at 330 eV in the searches and then at 540 eV. HSE06, DD-PBE0 and HISS are single points at those structures, at 510 eV. DD-PBE0 has 1/ε∞ = 0.282 of exact exchange, by the film's calculated ε∞, and HISS is a double range-separated hybrid. An even number of electrons was relaxed without spin, and then tested for a lower magnetic state in r²SCAN, but not in the hybrids. \"HSE06, relaxed\" is no single point, but has each structure converged again in HSE06. At each charge DFT relaxed starting structures about the site. Where a first round of those gave a form of the wanted sort, with an even number of electrons, a learned potential proposed more. The lowest form of that sort was taken, which needn't be the lowest in the cell. Where hops were searched, it then settled, step by step, into any lower minimum that it reaches with its charge kept, either over less than 0.2 eV or, if that minimum is no hop away, by a way no higher than its lowest hop. The film wasn't annealed about it. No atom comes or goes, and charge 0 is the perfect film. At +2 two O are bonded, as a peroxide. The first starts lay within about 3.5 Å of the chosen O, and were followed wherever they relaxed to. At +1 one hole is trapped, within 4.2 Å of the chosen O, and may lie on other atoms. A single hole counts as trapped if two atoms have at least 0.45 of its spin in r²SCAN, by Hirshfeld's moments. r²SCAN tends to spread a hole, and to distort the film too little about it. It may find none where a hybrid would, and the hybrids' single points may bind one too weakly. That, or a missed form, would make the correlation energy U too low. So a hole was also relaxed in HSE06 directly, with the metals pushed back from one O near the defect, and the spin set there. It began from r²SCAN's lowest minimum, or from the form with no hole, and r²SCAN's starts may include its result. In \"HSE06, relaxed\", levels and comparisons between sites take the lower of the two forms, unless that hole went over 4.2 Å away. Where it's over 0.1 eV the lower, those comparisons leave out the other methods' values that involve this charge, as a film's means always do. They leave out those values in every method where HSE06's hole didn't stay at the defect, and r²SCAN's lies over 0.2 eV above one that spread or went elsewhere. A formation energy has the Fermi level at the same method's conduction edge and has Kumagai and Oba's correction for a charge's images. A level (q/q′) is the Fermi level at which those charges' lowest forms tie. Unless they say otherwise, levels are counted from the same method's conduction edge in the perfect cell, with its atoms at rest, so a positive one is in the band. The valence edge is that cell's highest filled level, and a level under it means that the holes would rather be in the band. Two charges' forms may lie at different places, and what is calculated from both then includes the energy of that move. The edges are from a 2×2×2 mesh through Γ. Electrons that spread over more than a quarter of the atoms are the band's, and give no value. Atoms' charges and spins, lengths and harmonic wavenumbers are r²SCAN's, the last with all but the defect's own atoms held. A free energy adds the ideal gases, those atoms' modes and an O₂'s spin states, less the chosen O's three modes for each O of the film that those atoms include or replace, and no other change in the film's vibrations or edges. To see whether the glass itself had relaxed, each of r²SCAN's forms was undone and relaxed, which can miss a gain. A form one hop away wasn't, and may include one. It's the end of a hop that was recorded, and others may end lower. In, Ga and Zn count as bonded to O, F or N within 2.65, 2.35 and 2.5 Å, and to Cl within 0.35 more. Two anions are bonded within 2.1 Å, or 2.3 with Cl. A metal's count of O leaves out an added O₂. Its bond to O is broken or made if it passes that length by 0.15 Å on both sides. Coordinates are in Å from the middle of the defect's anions, or from the O that has most of a lone hole, as are a form's distances to the chosen site and to other forms. The film's change leaves out any atom that is added or taken out, with its bonds.", "film's_making": "The film is modelled by 8 cubic, periodic and stoichiometric cells of 174 atoms, with no surface and no hydrogen of their own. A learned potential cooled each from a melt, at 10 K/ps from 1,900 to 700 K, at no pressure. r²SCAN relaxed the cells to zero pressure, though a cube keeps a shear stress of about 1 GPa, and aged them: it put a vacancy (neutral, and +2) or a proton at each O, or a hydride beside each metal atom, relaxed, undid that and relaxed again, and kept any form that was over 0.04 eV lower with no O–O or metal–metal bond. A wider search can still find lower ones. A sputtered or ALD film isn't made so, and its structure may differ.", "known_errors": "At 30 sites of ten such defects in three compositions, r²SCAN's search was repeated with up to twice the starts and other random shakes. Of their 55 forms, 51 kept their energy within 0.05 eV. The other four differed by 0.3 to 0.5 eV (20 to 35% of r²SCAN's mean gap), two each way, so a search can miss a lower form. In cells four times as large, relaxed again in r²SCAN at the lower cutoff and with no new search, 55 formation energies moved by 0.13 eV, and 39 levels by 0.12 (root mean squares; both about 9% of that gap). Those of charged added O, of two holes and of two trapped electrons moved by up to 0.5. One lone hole spread further there. At the same structures, 16 r²SCAN levels differed in VASP by 0.04 eV, and 47 formation energies by 0.08 (root mean squares; 3 and 6% of that gap). From each method's conduction edge, 27 two-electron levels of added O, and of N, F or Cl in an O's place, lay on average 0.60 eV higher in r²SCAN than in the RPA with G₀W₀'s edge, and 0.42 higher in HSE06 (20 and 14% of G₀W₀'s gap). DD-PBE0's and HISS's differed from the RPA's by 2 and 4% of it (root mean squares).", "lab_check": "No energy or level of this defect in an amorphous film was compared with a measurement, so those and their trends with composition are unchecked. We found no sound measured energy of a peroxide of In, Ga or Zn. In crystals, the enthalpies of making Li₂O₂, SrO₂ and BaO₂ from their metals' oxides and O₂ were compared with measured ones, at 298 K and with r²SCAN's harmonic modes. HSE06's were too high by 0.29 eV for each added O (a root mean square; 49% of their size), which misses our bar of 0.2 eV, DD-PBE0's by 49%, HISS's by 41% and r²SCAN's by 27%. HSE06's changes between metals were off by 17% of the measured changes, within our bar of 50%. In crystalline β-Ga₂O₃ a spin resonance is put down to a hole that traps itself on one O, though that is disputed. r²SCAN's search found none there, which is a miss. HSE06's direct relaxation was added after that, and so doesn't count, but traps one, with its level 0.14 eV (3% of the gap) over the valence edge. HSE06's gap of amorphous InGaZnO₄ is 21% under measured ones, and DD-PBE0's and HISS's are 8 to 9% over.", "cell": {"atoms": "In24 Ga36 Zn12 O102", "side_Å": 12.95, "film's_density_g/cm³": 5.81}, "site": "cell 3, site 155, an O that was chosen for having the largest share of its cell's highest filled level in r²SCAN", "that_O_in_the_perfect_film": {"its_metals_(and_how_many_O_each_has)": "Ga at 1.89 Å (5 O), Zn at 2.12 Å (5 O), In at 2.24 Å (6 O), In at 2.33 Å (6 O)", "Bader_charge_e": -1.31, "electron's_potential_energy_over_the_mean_at_O_eV": 0.6, "atoms_within_3.5_Å_of_it_xyz": "O 0.00 0.00 0.00; Ga 0.97 -1.62 0.02; Zn -1.71 -0.80 -0.96; In -1.11 0.37 1.91; In 0.87 0.83 -2.00; O -0.78 -2.56 -0.24; O -2.68 -0.18 0.66; O 1.67 -1.40 -1.79; O 2.58 -0.84 0.83; Ga 2.48 1.02 0.96; O 2.21 1.71 -0.71; O -0.76 -0.31 -2.77; O 1.20 1.35 2.30; O 0.13 -1.21 2.95; O -1.30 2.44 1.80; O -0.33 2.54 -2.25"}, "cell's_gap_eV": {"r²SCAN": 1.6, "HSE06": 2.73, "DD-PBE0": 3.75, "HISS": 3.66, "HSE06, relaxed": 2.84}, "calculated_static_permittivity_in_the_correction": 12.9, "charges": [{"charge": "+2", "starting_structures": "50", "it_is": "a peroxide ion", "bonds": ["O–O at 1.525 Å"], "its_anions": [{"atom": "O", "its_metals_(and_how_many_O_each_has)": "Ga at 1.92 Å (4 O), Ga at 2.06 Å (5 O), In at 2.18 Å (6 O)", "Bader_charge_e": -0.76}, {"atom": "O", "its_metals_(and_how_many_O_each_has)": "Ga at 1.90 Å (5 O), In at 2.42 Å (7 O)", "Bader_charge_e": -0.69}], "from_the_chosen_site_Å": 3.42, "film's_change": {"furthest_move": "O by 0.80 Å", "move_over_0.5_Å": "1 O and 1 Ga", "bonds_broken": "1 Ga–O", "bonds_made": "1 Ga–O"}, "atoms_within_3.5_Å_xyz": "O -0.63 0.36 0.23; O 0.63 -0.36 -0.23; Ga 0.72 1.41 -0.93; Ga -0.58 -0.06 2.11; In -2.26 -0.23 -1.07; O -0.55 -1.89 1.87; O 0.93 0.92 2.51; In 0.51 -2.78 -0.29; O -0.20 1.48 -2.46; O -1.47 -2.41 -0.83; O 0.78 3.08 -0.23; O 2.57 1.42 -1.34; O -3.08 -0.97 0.93; O -1.39 -0.78 -3.00; O -2.03 2.43 1.41", "its_own_atoms'_wavenumbers_cm⁻¹": [825, 547, 488, 367, 214, 205], "formation_energy_eV": {"r²SCAN": 3.64, "HSE06": 4.08, "DD-PBE0": 4.97, "HISS": 5.08, "HSE06, relaxed": 4.18}, "of_which_the_images'_correction_in_r²SCAN_eV": 0.41}, {"charge": "+1", "starting_structures": "12, of which 11 spread the hole over many atoms and 1 trapped their charge on other atoms", "no_form_in_r²SCAN": "r²SCAN found none here.", "the_hole_as_it_relaxed_in_HSE06_directly,_with_that_method's_lengths_and_spins": {"atoms_with_at_least_0.1_of_the_hole's_spin": [{"atom": "O", "its_metals_(and_how_many_O_each_has)": "Ga at 1.94 Å (5 O), Zn at 2.24 Å (5 O), In at 2.29 Å (6 O)", "spin": 0.74}, {"atom": "O", "its_metals_(and_how_many_O_each_has)": "Ga at 1.83 Å (4 O), Ga at 1.96 Å (5 O), Zn at 2.07 Å (5 O)", "spin": 0.12, "from_the_first_Å": 2.45}], "from_the_chosen_site_Å": 0.21, "from_the_other_charges'_forms_Å": {"+2": 3.5}, "film's_change": {"furthest_move": "In by 0.34 Å", "bonds_broken": "1 In–O"}, "formation_energy_eV": {"HSE06, relaxed": 2.29}}}], "levels_from_the_conduction_edge_eV": {"(+2/0)": {"r²SCAN": -1.82, "HSE06": -2.04, "DD-PBE0": -2.48, "HISS": -2.54, "HSE06, relaxed": -2.09}, "(+2/+1)": {"HSE06, relaxed": -1.9}, "(+1/0)": {"HSE06, relaxed": -2.29}}, "those_levels_over_the_valence_edge_eV": {"(+2/0)": {"r²SCAN": -0.23, "HSE06": 0.69, "DD-PBE0": 1.26, "HISS": 1.12, "HSE06, relaxed": 0.75}, "(+2/+1)": {"HSE06, relaxed": 0.95}, "(+1/0)": {"HSE06, relaxed": 0.56}}, "correlation_energy_U,_the_second_electron's_level_less_the_first's_eV": {"HSE06, relaxed": -0.39}, "notes": ["In r²SCAN the level (+2/0) is under the valence edge, so that charge's holes would rather be in the band."], "note_on_the_runs": "A run of rough relaxations has up to four, with the time of all and the steps of the longest.", "run_times": ["rough r²SCAN relaxations of a search, in our DFT code, 26 runs (174 atoms): 204 to 1,401 s each on 4 vCPUs (AMD EPYC, Intel Xeon).", "relaxations with a learned potential, and not DFT (174 atoms): 9 s on one shared H100.", "r²SCAN relaxation and single point, in our DFT code, 2 runs (174 atoms): 215 to 216 s each on 8 vCPUs (AMD EPYC).", "single points in HSE06, DD-PBE0, HISS, with the search for lower states, in our DFT code, 2 runs (174 atoms): 39 to 43 s each on one H100.", "HSE06 relaxation and single point, in our DFT code, 3 runs (174 atoms): 22 to 57 s each on one H100.", "r²SCAN force constants by finite differences, in our DFT code, 2 runs (174 atoms): 263 to 647 s each on 8 vCPUs (AMD EPYC, Intel Xeon).", "rough r²SCAN relaxations of a search, in our DFT code (174 atoms): 38 s on 8 vCPUs (AMD EPYC).", "single points in r²SCAN, HSE06, DD-PBE0, HISS, with the search for lower states, in our DFT code (174 atoms): 139 s on one H100.", "single points in HSE06, with the search for lower states, in our DFT code (174 atoms): 41 s on one H100."]}